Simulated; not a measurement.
{"formula": "FeCoPt", "space_group": "I4mm", "property": "magnetic moments under pressure", "method": {"name": "r²SCAN, from cells of slightly less and more volume with the shape and atoms relaxed, at 0 K", "program": "dft", "known_error": "In our tests of r²SCAN on three strongly magnetic metals, the net moment's fall with pressure was within 12% of the measured one in two of them, but three times too small in YFe₂, and in 29 crystals whose d ln m/d ln V was 1 or more, another meta-GGA found no magnetic order in half, and typically differed by a factor of two in the rest."}, "notes": ["The values leave out spin–orbit coupling.", "The remaining notes are on the crystal's structure and ground state.", "r²SCAN puts the magnetic metals Cr, Fe and Co too low in energy beside many of their compounds, so one that has been made can seem unstable, most of all where that element is among its competing phases.", "r²SCAN can give a metal moments that are too large, or that the real one lacks, and can choose the wrong order."], "structure": {"cell": {"a": 2.902, "c": 9.213}, "sites": [["Fe", "2a", 0, 0, 0], ["Co", "2a", 0, 0, 0.3627], ["Pt", "2a", 0, 0, 0.6786]], "relaxed_in": "r²SCAN", "starting_structure": "a calculated one from the Alexandria database"}, "values": {"log_moment_slope_with_log_volume": 0.27, "hydrostatic_bulk_modulus_GPa": 213}, "ground_state": {"method": "r²SCAN", "program": "dft", "energy_above_hull_meV_per_atom": 64, "magnetic_order": "ferromagnetic"}, "notes_on_the_results": {"notes": ["With 2% less and more volume (steps of 0.02 in ln V), and the shape and atoms relaxed, in the same magnetic order, the pressure changes by +4.47 and −4.05 GPa, which is a bulk modulus of 213 GPa. Each 1% of volume changes a by 0.35% and c by 0.29%.", "The integral of the spin density's size, which is 1.97 μB per atom, changes by −0.55% when squeezed and by +0.54% when stretched, so d ln m/d ln V is 0.27. The net moment changes by −0.019 and +0.018 μB per formula unit."]}, "run_times": {"this_property": ["r²SCAN relaxation in a fixed cell, 5 runs (3 atoms, 6,561 k-points, spin-polarised): from 17 s (1 step) to 31 s (3 steps) on 16 vCPUs (AMD EPYC), summing to 2.0 min."]}}